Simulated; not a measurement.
{"formula": "Cs4NdPm3Se8", "space_group": "R-3m", "property": "relaxed structure and formation energy", "method": {"name": "r²SCAN+rVV10", "program": "our DFT code"}, "notes": ["A learned potential took the relaxation's first steps, and DFT finished it. No distortion of lower symmetry was looked for, except any that an order of spins or orbitals brings, so the crystal may be unstable against one.", "The hull is built from a list of measured and predicted phases of these elements, in the same method. Most of those were relaxed by a learned potential and then loosely by DFT, which in a few left the potential's cell as it was.", "The density takes Pm's mass number as 145.", "A label such as Cs1 counts that element's sites, in the structure's order.", "The formation energy is relative to bcc Cs, double hcp Nd, double hcp Pm and trigonal Se.", "Our list of phases has no other structure of this formula, so none was compared.", "Nd and Pm are calculated as trivalent, with their 4f electrons held in the core, so those moments and levels are left out. Their PAW files are pslibrary's, regenerated with an added f projector that was set by agreement with VASP.", "Holding 4f in the core leaves false steps in formation energy from one lanthanide to the next. The energy above the hull mostly cancels these steps. A frozen 4f shell overstates the lanthanides' contraction. In our r²SCAN tests against measured cells, insulators' volumes were typically 2% too large with Pr or Nd and 1 to 2% too small with Dy to Tm, against 0.5% too large with Y, La or Lu.", "Promethium has no stable isotope, so this crystal is radioactive.", "The gap in r²SCAN+rVV10 is usually too narrow, but the 4f levels that are left out, above all Pr's and Tb's, can really lie inside a wide gap, and make the real one narrower still."], "caution": "Some of these results are doubtful; see the notes after them.", "values": {"formation_energy_eV_per_atom": -2.034, "energy_above_hull_meV_per_atom": 1, "band_gap_eV": 2.08, "density_g_per_cm3": 5.35, "volume_Å3_per_atom": 33.78, "magnetic_order_without_4f_moments": "none", "dimensions_of_bonding": 3, "is_polar": false, "nearest_neighbours_Å": {"Pm–Se": 2.96, "Nd–Se": 2.98, "Cs–Se": 3.58}, "neighbours": {"Cs1": "6 Se at 3.58 Å", "Cs2": "6 Se at 3.59 Å", "Nd": "6 Se at 2.98 Å [NdSe₆ octahedron, angles 86 to 94°]", "Pm": "6 Se at 2.96 Å [PmSe₆ octahedron, angles 86 to 94°]", "Se1": "3 Pm at 2.96 Å and 3 Cs at 3.59 Å", "Se2": "2 Pm at 2.96 Å, 1 Nd at 2.98 Å and 3 Cs (1 at 3.58 and 2 at 3.59 Å)"}, "lowest_mixture_of_other_formulas": [{"formula": "CsPmSe2", "space_group": "R-3m", "share_of_atoms": 0.75, "formation_energy_eV_per_atom": -2.035, "structure_is_from": "Alexandria"}, {"formula": "CsNdSe2", "space_group": "P6_3/mmc", "share_of_atoms": 0.25, "formation_energy_eV_per_atom": -2.032, "structure_is_by_analogy": true}], "energy_above_that_mixture_meV_per_atom": 1}, "structure": {"cell": {"a": 8.652, "c": 25.011}, "sites": [["Cs", "3a", 0, 0, 0], ["Cs", "9e", 0.5, 0, 0], ["Nd", "3b", 0, 0, 0.5], ["Pm", "9d", 0.5, 0, 0.5], ["Se", "6c", 0, 0, 0.2303], ["Se", "18h", 0.1659, 0.8341, 0.1028]], "relaxed_in": "r²SCAN+rVV10", "before_relaxation": {"source": "a calculated one from the Alexandria database", "space_group": "R-3m", "cell": {"a": 8.763, "c": 25.219}, "sites": [["Cs", "3a", 0, 0, 0], ["Cs", "9e", 0.5, 0, 0], ["Nd", "3b", 0, 0, 0.5], ["Pm", "9d", 0.5, 0, 0.5], ["Se", "6c", 0, 0, 0.2298], ["Se", "18h", 0.1659, 0.8341, 0.1034]]}}, "notes_on_the_results": {"notes": ["Through its 6 Se, Nd shares edges with 6 Pm. Through its 6 Se, Pm shares edges with 2 Nd and 4 Pm. That count leaves out Cs.", "No moments survive from a start with parallel spins.", "Whether the band gap is direct is left open, since the calculated cell is nearly 4 copies of a smaller one, whose bands it folds together."], "on_the_method": {"known_error": "On compounds with a large volume per atom in our tests, it missed measured formation enthalpies by 0.06 eV per atom and volumes by 1.7% on average. Its competing phases and elements may have used any of our builds. Put on one zero, their energies agreed within 0.13 meV per atom in nine of ten, but about one magnetic run in fifty ended in another state."}}, "run_times": {"relaxation_and_ground_state": ["The learned potential PET-OMat, first guess at the structure, which DFT may not use (16 atoms): 12 s on 4 vCPUs (AMD EPYC).", "Our DFT code, r²SCAN+rVV10 single point (16 atoms, 25 k-points, spin-polarised): 11 s on 4 vCPUs (AMD EPYC).", "Our DFT code, r²SCAN+rVV10 single point (16 atoms, 108 k-points): 6 s on 16 vCPUs (AMD EPYC).", "Our DFT code, r²SCAN+rVV10 relaxation (16 atoms, 25 k-points, 5 steps): 7 s on 16 vCPUs (AMD EPYC).", "Our DFT code, r²SCAN+rVV10 single point with band energies (16 atoms, 25 k-points, bands at 28 k-points): 11 s on 16 vCPUs (AMD EPYC).", "Our DFT code, r²SCAN+rVV10 single point with band energies (16 atoms, 25 k-points, bands at 3 k-points): 7 s on 4 vCPUs (AMD EPYC).", "Together these used 8.4 vCPU-minutes."]}}